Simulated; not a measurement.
{"formula": "Ta3FeRu2", "space_group": "Cmmm", "property": "magnetocrystalline anisotropy and orbital moments", "method": {"name": "r²SCAN with spin–orbit coupling, in the projected form, by second variation, summed by tetrahedra", "program": "dft", "known_error": "On 20 ferromagnetic metals in our tests, given their measured structures and orders, it had the measured easy direction for 16 and the anisotropy constant within a factor of two for 10, but another order can reverse its sign. r²SCAN has no unique form for spins that can tilt. On 60 random magnets with small cells, in the DFT code but with smearing, older PAW data and coarser k-meshes, the spin–orbit part in its multicollinear form, which we trust less, differed from the projected form's by a median of 21%, and had the other sign for 6. In the projected form, second variation came within 10% of self-consistent runs for 56 of the 58 of those that had both."}, "notes": ["These values belong to the calculated collinear order, which may well not be the real one, and another order would have others.", "The anisotropy field is 2K/M, the magnetic hardness is √(K/μ₀M²), and the bound on the energy product is for a coercivity as large as that field.", "With so heavy an element, second variation can be a third off a self-consistent result.", "The anisotropy is for 0 K, and includes the dipolar energy. We haven't tested the orbital moments against measurements.", "An element's sites are numbered as they come in the structure.", "The remaining notes are on the crystal's structure and ground state.", "r²SCAN puts the magnetic metals Cr, Fe and Co too low in energy beside many of their compounds, so one that has been made can seem unstable, most of all where that element is among its competing phases.", "r²SCAN can give a metal moments that are too large, or that the real one lacks, and can choose the wrong order."], "caution": "The crystal's structure or ground state is in some doubt; see the notes after the results.", "structure": {"cell": {"a": 4.45, "b": 13.373, "c": 3.097}, "sites": [["Ta", "2a", 0, 0, 0], ["Ta", "4i", 0, 0.3394, 0], ["Fe", "2c", 0.5, 0, 0.5], ["Ru", "4j", 0, 0.1694, 0.5]], "relaxed_in": "r²SCAN", "starting_structure": "a calculated one, made by putting other elements into a structure from the Materials Project or the Crystallography Open Database and relaxing it with the learned potential PET-OMat"}, "values": {"anisotropy_constant_MJ_per_m3": 0.93, "anisotropy_energy_meV_per_magnetic_atom": 0.53, "easy_axis": "b", "hard_axis": "c", "direction_is_clear_of_the_k_point_error": true, "anisotropy_field_T": 8.6, "magnetic_hardness_parameter": 4.0, "bound_on_the_energy_product_kJ_per_m3": 15, "spin_magnetisation_T": 0.27, "orbital_moments_μB": {"spins along b": {"Ta1": 0.012, "Ta2": 0.004, "Fe": 0.083, "Ru": 0.004}, "spins along a": {"Ta1": 0.006, "Ta2": 0.01, "Fe": 0.08, "Ru": 0.005}}}, "ground_state": {"method": "r²SCAN", "program": "dft", "energy_above_hull_meV_per_atom": 20, "magnetic_order": "ferromagnetic", "kind_of_order_is_decided_in_this_method": false}, "notes_on_the_results": {"notes": ["Spin–orbit coupling is added to the collinear state by second variation. In r²SCAN the spin moments within atomic spheres are Ta1 −0.05, Ta2 −0.04, Fe 2.14, Ru 0.15 μB.", "The easiest direction is b. Spins along a cost 0.53 meV per magnetic atom more, and along c, the hardest, 0.80. The barrier between the first two is K = 0.93 MJ/m³, to within about 0.06 from the k-points and how they are summed.", "In meV per magnetic atom, the energy along a less that along b is made of +0.47 from spin–orbit coupling in second variation with smearing, +0.07 from removing the smearing and −0.01 from the dipolar fields between the atoms (without a sample's shape). Half the change in each element's spin–orbit energy is Ta +0.36, Fe +0.10, Ru −0.02. That splits what two elements cause together equally between them, and would add up to the first part if second order were exact.", "Orbital moments are means over a site's atoms, projected on orthogonalised (Löwdin) atomic orbitals, in second variation, and positive where parallel to the atom's spin.", "The dipolar part is summed over the spin density of the run without spin–orbit coupling. It leaves out each atom's field on itself, taking an atom to be all the points that lie nearest to it.", "In its projected form, r²SCAN sees the spin density only along the direction that is being tested, so a tilt of the spins away from that direction has no exchange field.", "The finest k-mesh has 12,960 points. The directions' energies are summed on it by tetrahedra, which have no smearing but converge more slowly with the k-mesh. The density, the spin and orbital moments and the elements' shares have a Gaussian smearing of 0.1 eV. The PAW data and the cutoff, of 561 eV, are the defaults of the DFT code.", "The remaining notes are on the crystal's structure and ground state.", "The magnetic order is undecided, since the lowest states are too close to rank with confidence."]}, "run_times": {"this_property": ["r²SCAN single point (6 atoms, 480 k-points, spin-polarised): 28 s on 4 vCPUs (Intel Xeon).", "NumPy and SciPy, dipolar sum over the spin density: 3 s on 4 vCPUs (Intel Xeon).", "r²SCAN single point with force-theorem magnetic anisotropy, continued from the converged state, 2 runs (6 atoms, 480 k-points, spin-polarised): 4.0 min (3,840-point k-mesh for the non-self-consistent bands) and 8.2 min (12,960-point k-mesh for the non-self-consistent bands) on 4 vCPUs (Intel Xeon).", "Together these used 51 vCPU-minutes."]}}